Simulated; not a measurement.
{"formula": "ZnIn2Se4", "space_group": "I-42m", "property": "electronic permittivity and Born charges", "method": {"name": "HSE06 perturbation theory, with the ions held, on the structure from r²SCAN+rVV10", "program": "dft", "known_error": "In our tests of HSE06 on 19 crystals without moments, the electronic permittivity was typically 2% from the measured one, and at worst 35% too low."}, "notes": ["The indices and the reflectance, at normal incidence, hold well below the gap and above the vibrations, and the polarisability is by Clausius and Mossotti's relation. A single permittivity is a mean over directions, and the single index and the reflectance follow from the mean electronic permittivity. The principal indices are listed lowest first, and the birefringence is their spread.", "Tensors have x along a and y in the plane of a and b, and a Born tensor is that of the atom at its site's listed position, with a row for each direction of the field.", "The structure's stability wasn't tested in HSE06.", "The remaining notes are on the crystal's structure and ground state.", "The gap in r²SCAN+rVV10 is typically 20 to 30% too narrow, by our tests."], "caution": "Some of these results are doubtful; see the notes after them.", "values": {"electronic_permittivity": 6.55, "refractive_index": 2.56, "principal_refractive_indices": [2.552, 2.564, 2.564], "birefringence": 0.012, "reflectance_below_the_gap": 0.192, "electronic_polarisability_Å3_per_formula_unit": 29.2, "electronic_permittivity_tensor": [[6.57, 0, 0], [0, 6.57, 0], [0, 0, 6.51]], "born_charges_e": [{"site": "Zn", "mean": 2.06, "tensor": [[1.91, 0, 0], [0, 1.91, 0], [0, 0, 2.35]]}, {"site": "In", "mean": 2.83, "tensor": [[2.97, -0.34, 0], [0.34, 2.97, 0], [0, 0, 2.55]]}, {"site": "Se", "mean": -1.93, "tensor": [[-1.97, 0.6, -0.36], [0.6, -1.97, -0.36], [-0.4, -0.4, -1.86]]}]}, "measured": ["Measured on ZnIn2Se4 (I-4): electronic permittivity 6.84 (film, nanostructure, transmittance and reflectance)."], "structure": {"cell": {"a": 5.763, "c": 11.343}, "sites": [["Zn", "2a", 0, 0, 0], ["In", "4d", 0, 0.5, 0.25], ["Se", "8i", 0.238, 0.238, 0.3918]], "relaxed_in": "r²SCAN+rVV10", "starting_structure": "a calculated one from the Alexandria database"}, "ground_state": {"method": "r²SCAN+rVV10", "program": "dft", "energy_above_hull_meV_per_atom": 0, "magnetic_order": "none"}, "notes_on_the_results": {"notes": ["Where the gap without exact exchange is narrow or closed, as it is here, HSE06's electronic permittivity can be far off."]}, "run_times": {"this_property": ["HSE06 single point (7 atoms, 75 k-points): 36 s on 16 vCPUs (Intel Xeon).", "HSE06 DFPT permittivity and Born charges with their ground state (7 atoms, 75 k-points, 144-point k-mesh for the field's response in a reduced basis, 1,440-point k-mesh for the sum of the electric susceptibility, 2×2×2 k-mesh for the exact exchange in that response): 48 min on 32 vCPUs (Intel Xeon).", "Together these used 26 vCPU-hours."]}}